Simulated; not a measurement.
{"formula": "MgRh2Sb", "space_group": "Fm-3m", "property": "relaxed structure and formation energy", "method": {"name": "r²SCAN", "program": "dft", "known_error": "On compounds other than oxides and halides in our tests, it missed measured formation enthalpies by 0.06 eV per atom and volumes by 1.6% on average. Its competing phases and elements may have used any of our builds. Put on one zero, their energies agreed within 0.13 meV per atom in nine of ten, but about one magnetic run in fifty ended in another state."}, "notes": ["A learned potential took the relaxation's first steps, and DFT finished it. No distortion of lower symmetry was looked for, except any that an order of spins or orbitals brings, so the crystal may be unstable against one.", "The values with spin–orbit coupling rest on a further run, with no atom moved and the spins started along c. All the others leave it out.", "The hull is built from a list of measured and predicted phases of these elements, in the same method. Most of those were relaxed by a learned potential and then loosely by DFT, which in a few left the potential's cell as it was.", "In our tests the cohesive energies of 22 transition metals missed by 0.4 eV per atom on average, and a compound carries its elements' errors in proportion.", "The states at the Fermi level are averaged over about 0.1 eV.", "The formation energy is relative to hcp Mg, fcc Rh and rhombohedral Sb.", "The relaxed crystal is itself among the listed phases, one from the Materials Project.", "The magnetic orders were compared without spin–orbit coupling, which is strong on Rh, and can change which is lowest."], "caution": "Some of these results are doubtful; see the notes after them.", "structure": {"cell": {"a": 6.31}, "sites": [["Mg", "4a", 0, 0, 0], ["Rh", "8c", 0.25, 0.25, 0.25], ["Sb", "4b", 0.5, 0.5, 0.5]], "relaxed_in": "r²SCAN", "before_relaxation": {"source": "a calculated one from the Materials Project", "space_group": "Fm-3m", "cell": {"a": 6.305}, "sites": [["Mg", "4a", 0, 0, 0], ["Rh", "8c", 0.25, 0.25, 0.25], ["Sb", "4b", 0.5, 0.5, 0.5]]}}, "values": {"formation_energy_eV_per_atom": -0.542, "energy_above_hull_meV_per_atom": 67, "cohesive_energy_eV_per_atom": 4.33, "band_gap_eV": 0.0, "states_at_fermi_level_per_eV_per_atom": 0.54, "unenhanced_sommerfeld_coefficient_mJ_per_K2_per_mol_of_atoms": 1.28, "density_g_per_cm3": 9.3, "volume_Å3_per_atom": 15.7, "magnetic_order": "ferromagnetic", "kind_of_order_is_decided_in_this_method": true, "net_moment_μB_per_formula_unit": 0.83, "formation_energy_with_spin_orbit_eV_per_atom": -0.534, "band_gap_with_spin_orbit_eV": 0.0, "states_at_fermi_level_with_spin_orbit_per_eV_per_atom": 0.55, "dimensions_of_bonding": 3, "is_polar": false, "nearest_neighbours_Å": {"Mg–Rh": 2.73, "Rh–Sb": 2.73}, "neighbours": {"Mg": "8 Rh at 2.73 Å and 6 Sb at 3.15 Å", "Rh": "4 Sb at 2.73 Å, 4 Mg at 2.73 Å and 6 Rh at 3.15 Å", "Sb": "8 Rh at 2.73 Å and 6 Mg at 3.15 Å"}, "lowest_mixture_of_other_formulas": [{"formula": "Mg2Rh3Sb", "space_group": "P-3m1", "share_of_atoms": 0.75, "formation_energy_eV_per_atom": -0.637, "structure_is_from": "OQMD"}, {"formula": "RhSb", "space_group": "Pnma", "share_of_atoms": 0.25, "formation_energy_eV_per_atom": -0.524, "structure_is_from": "the Materials Project"}], "energy_above_that_mixture_meV_per_atom": 67}, "notes_on_the_results": {"notes": ["Another structure of this formula, one from Alexandria in space group I4/mmm, lies 22 meV per atom below the crystal. That structure has a formation energy of −0.564 eV per atom and 15.6 Å³ per atom, and is listed with 4 atoms in its primitive cell. On its own mesh of k-points, that structure's gap is zero in r²SCAN.", "DFT often gives a metal weak moments that the real one lacks, so this one's may not be real."]}, "run_times": {"relaxation_and_ground_state": ["The learned potential PET-MAD, first guess at the structure, which DFT may not use (4 atoms): 9 s on 4 vCPUs (AMD EPYC).", "r²SCAN single point, 8 runs: from 4 s (4 atoms, 8×8×8 k-mesh, spin-polarised, light settings) to 13 s (8 atoms, 256 k-points, spin-polarised, light settings) on 4 vCPUs (AMD EPYC), summing to 65 s.", "r²SCAN single point (16 atoms, 128 k-points, spin-polarised, light settings): 8 s on 16 vCPUs (AMD EPYC).", "r²SCAN relaxation, 2 runs (4 atoms): 10 s (9×9×9 k-mesh, spin-polarised, 4 steps) and 14 s (15×15×15 k-mesh, 5 steps) on 4 vCPUs (AMD EPYC).", "r²SCAN relaxation (4 atoms, 15×15×15 k-mesh, spin-polarised, 4 steps): 7 s on 16 vCPUs (AMD EPYC).", "r²SCAN single point with band energies (4 atoms, 15×15×15 k-mesh, bands at 132 k-points, spin-polarised): 14 s on 4 vCPUs (AMD EPYC).", "r²SCAN single point with density of states (4 atoms, 13×13×13 k-mesh, spin-polarised): 12 s on 4 vCPUs (AMD EPYC).", "r²SCAN+SOC single point with density of states (4 atoms, 13×13×13 k-mesh): 28 s on 16 vCPUs (AMD EPYC).", "Together these used 20 vCPU-minutes."]}}